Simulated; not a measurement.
{"formula": "MnRuRhSb", "space_group": "F-43m", "property": "pair of antisites", "of": {"defect": "Rh and Ru on each other's sites", "charge": 0}, "method": {"name": "r²SCAN supercell, relaxed in a fixed cell", "program": "dft", "known_error": "It wasn't checked against measurement; in our tests larger cells changed it by up to 0.52 eV, and may change it by more where the two atoms aren't neighbours or leave their sites."}, "notes": ["The values leave out spin–orbit coupling.", "The remaining notes are on the crystal's structure and ground state.", "r²SCAN can give a metal moments that are too large, or that the real one lacks, and can choose the wrong order."], "caution": "Some of these results are doubtful; see the notes after them.", "values": {"energy_to_exchange_two_nearby_atoms_eV": -0.02}, "structure": {"cell": {"a": 6.238}, "sites": [["Mn", "4a", 0, 0, 0], ["Ru", "4c", 0.25, 0.25, 0.25], ["Rh", "4d", 0.75, 0.75, 0.75], ["Sb", "4b", 0.5, 0.5, 0.5]], "relaxed_in": "r²SCAN", "starting_structure": "a calculated one from the Alexandria database"}, "ground_state": {"method": "r²SCAN", "program": "dft", "energy_above_hull_meV_per_atom": 16, "magnetic_order": "ferromagnetic"}, "notes_on_the_results": {"notes": ["Two nearby atoms of unlike elements, from among Mn, Rh, Ru and Sb, were exchanged in a ferromagnetic supercell of 64 atoms that repeats every 10.8 Å, and all atoms were relaxed in the fixed cell.", "The cheapest pair is Rh–Ru (3.12 Å), whose exchange takes −0.02 eV. Since that is below zero, the crystal is lower with some atoms exchanged than in this order.", "The mean distance to the atoms that were nearest to each site goes from 2.70 to 2.69 Å with Ru on Rh's site (4 Mn and 4 Sb) and from 2.70 to 2.71 Å with Rh on Ru's site (4 Mn and 4 Sb).", "The exchanged atoms' moments: Ru +0.4 μB, against +0.5 on its own site; Rh +0.6 μB, against +0.5 on its own site. Each is counted in a sphere whose size follows the atom's shortest bond, so part of a change can come from that.", "A learned potential (PET-OMat) gave DFT its first guess, and found no other low minimum by pushing the atoms around this pair, leaving aside any in which it goes back. Further pairs were relaxed only with that potential, which puts Mn–Rh (2.70 Å), Mn–Sb (3.12 Å), Mn–Ru (2.70 Å) and 2 more higher, though it can misrank them."]}, "run_times": {"this_property": ["The learned potential PET-OMat, relaxations of a supercell with an antisite pair (64 atoms, 6 defect positions): 32 s on 16 vCPUs (AMD EPYC).", "r²SCAN relaxation in a fixed cell, 2 runs (64 atoms, 3×3×3 k-mesh, spin-polarised): 3.4 min (4 steps) and 5.7 min (3 steps) on 16 vCPUs (Intel Xeon).", "r²SCAN single point, 4 runs (64 atoms, spin-polarised): from 77 s (3×3×3 k-mesh) to 14 min (6×6×6 k-mesh) on 16 vCPUs, summing to 21 min.", "r²SCAN single point, 2 runs (4 atoms, spin-polarised): 10 s (432 k-points) and 12 s (3,456 k-points) on 4 vCPUs.", "Together these used 8.2 vCPU-hours.", "Its runs, timed or not, include those on the perfect crystal."]}}